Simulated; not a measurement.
{"formula": "CsGdZnS3", "space_group": "Cmcm", "property": "orbital make-up of the electronic states", "method": {"name": "r²SCAN+rVV10, with Löwdin's projections of the states", "program": "our DFT code", "known_error": "In our tests on 61 crystals, our DFT code and VASP agreed within 0.05 eV on a centre and 1 point on a share nine times in ten, but another choice of orbitals often changes a share by 10 to 60% of itself, and typically moves a centre by 0.1 eV, or by 0.3 for an early metal's d and 0.7 for a metal's p."}, "notes": ["Our DFT code projects the states on free atoms' orbitals, made orthogonal by Löwdin's method, and our own script averages over energy, so counts and shares are approximate.", "A shell's centre is the mean energy of the middle 80% of its filled states, over all its element's atoms, and its marks are the means around their 10% and 90% points. Its count includes its share of the bonds, so a formally empty shell has one too.", "In our tests against measurement (in arXiv:1505.05245 and arXiv:2007.11150), r²SCAN put the d states of Zn and Cd 1.6 to 3.2 eV too high.", "r²SCAN puts Gd's filled 4f states about 3 eV too high, and its empty ones too low.", "Energies are from the valence-band top, and states are counted down to −12 eV, or −17 for Cs 5p, Gd 5d, Zn 3d and S 3p. A shell may have gaps between its marks, so its centre is a mean and needn't be a level. Weight in a distant band can pull a mark far out, and the centre too.", "The shares of the highest filled and the lowest empty state are means over any states that are degenerate with them. Those within 0.3 eV can differ, since a flatter band nearby can outweigh that state.", "The rest of the states lies in shells that aren't named, such as most elements' outer s, or in no orbital, as between the atoms. Most metals' empty p shells aren't projected on, so their neighbours' counts and shares take in part of that weight.", "The empty d shell of Cs isn't projected on, so the other atoms' shares take in part of that weight.", "The d shell of Gd is wide enough to take in part of the neighbours' states, so its weight in the filled states can be too high.", "These states are calculated without spin–orbit coupling, which would split Cs 5p and Gd 4f.", "The remaining notes are on the crystal's structure and ground state.", "The gap in r²SCAN+rVV10 is typically 20 to 30% too narrow, by our tests.", "r²SCAN+rVV10 can choose the wrong magnetic order, or give one to a crystal that really has none."], "structure": {"cell": {"a": 4.021, "b": 15.247, "c": 10.623}, "sites": [["Cs", "4c", 0, 0.2613, 0.25], ["Gd", "4a", 0, 0, 0], ["Zn", "4c", 0, 0.5412, 0.25], ["S", "4c", 0, 0.9499, 0.25], ["S", "8f", 0, 0.3832, 0.5626]], "relaxed_in": "r²SCAN+rVV10", "starting_structure": "a calculated one, made by putting other elements into a structure from the Materials Project or the Crystallography Open Database and relaxing it with the learned potential PET-OMat"}, "values": {"filled_shells": {"Cs 5p": {"electrons_per_atom": 6.0, "centre_eV": -7.46, "lower_mark_eV": -7.8, "upper_mark_eV": -7.1}, "Gd 5d": {"electrons_per_atom": 1.9, "centre_eV": null, "lower_mark_eV": null, "upper_mark_eV": -1.1}, "Gd 4f": {"electrons_per_atom": 7.1, "centre_eV": -3.76, "lower_mark_eV": -3.8, "upper_mark_eV": -3.7}, "Zn 3d": {"electrons_per_atom": 10.0, "centre_eV": -6.04, "lower_mark_eV": -6.2, "upper_mark_eV": -5.7}, "S 3p": {"electrons_per_atom": 5.0, "centre_eV": -1.61, "lower_mark_eV": -3.7, "upper_mark_eV": -0.4}}, "shares_within_0.3_eV_of_the_valence_band_top_percent": {"S 3p": 91, "Gd 4f": 3, "Zn 3d": 2, "Gd 5d": 1, "the rest": 3}, "shares_within_0.3_eV_of_the_conduction_band_bottom_percent": {"Gd 4f": 83, "Gd 5d": 10, "S 3p": 2, "the rest": 5}, "shares_of_the_highest_filled_state_percent": {"S 3p": 92, "Gd 4f": 4, "Zn 3d": 2, "the rest": 2}, "shares_of_the_lowest_empty_state_percent": {"Gd 5d": 64, "S 3p": 9, "the rest": 27}}, "ground_state": {"method": "r²SCAN+rVV10", "program": "our DFT code", "energy_above_hull_meV_per_atom": 0, "magnetic_order": "antiferromagnetic"}, "notes_on_the_results": {"notes": ["Part of Gd 5d lies far down, among the s bands, which pull its lower mark down to −11.6 eV, and can pull its centre too, which comes out at −3.33 eV, so neither is given as a value.", "The highest energy at which Cs 5p holds most of the states is −7.02 eV, and the next band begins 0.80 eV above that."]}, "run_times": {"this_property": ["Our DFT code, r²SCAN+rVV10 single point with density of states (24 atoms, 48 k-points, 336-point k-mesh for the density of states, spin-polarised): 2.8 min on 16 vCPUs (Intel Xeon)."]}}